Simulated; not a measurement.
{"formula": "MgInCr4Se8", "space_group": "F-43m", "property": "surface energy and work function", "of": {"face": "(1 1 1)", "terminations": ["Mg, with 3 Se at 0.85 Å beneath it as cut", "Cr, with In at 0.83 Å beneath it as cut"]}, "method": {"name": "r²SCAN on a slab", "program": "dft", "known_error": "In our r²SCAN tests on four faces of Fe and Ni, work functions were 0.25 to 1.0 eV too low, and Fe's mean surface energy matched measurement; other magnets' are untested."}, "notes": ["The slab was started in the crystal's magnetic order, and no other was tried at the face.", "The surface stress is rough: in our test on one face of a metal, it went from 0.8 to 1.9 N/m with the mesh and the thickness.", "The moments are sizes, for each element's outermost atoms, however deep those lie. Each is within a sphere whose radius is about 0.4 of its atom's shortest bond, so a change in that bond at the face changes the value by that alone.", "The cut breaks 5.9 Cr–Se (2.55 Å), 2.0 In–Se (2.62 Å) and 2.0 Mg–Se (2.56 Å) bonds per nm², for the two new faces together.", "The slab's two sides differ, so its energy and stress are their means, and any pair of numbers is in the order of the terminations.", "The slab is bare and stoichiometric. A learned potential (PET-OMat) chose its cut and starting positions, from which r²SCAN relaxed it, with its middle held. A reconstruction may have been missed, and no other thickness was tried.", "The remaining notes are on the crystal's structure and ground state.", "Without a U, r²SCAN can turn an insulating sulfide or selenide with moments into a metal, as r²SCAN did GaV₄S₈ in our tests, though most such metals had no gap in HSE06 either.", "r²SCAN can give a metal moments that are too large, or that the real one lacks, and can choose the wrong order."], "values": {"mean_surface_energy_J_per_m2": 0.67, "work_function_eV": [5.9, 3.97], "mean_tensile_surface_stress_averaged_over_directions_N_per_m": 0.8, "outer_atoms_move_out_from_slab_middle_A": [{"Mg": -0.91}, {"Cr": -0.73}], "moment_within_spheres_of_topmost_atoms_μB": [{"Cr": 2.91}, {"Cr": 3.26}], "their_moment_within_spheres_in_the_crystal_μB": [{"Cr": 3.1}, {"Cr": 3.1}]}, "structure": {"cell": {"a": 10.819}, "sites": [["Mg", "4a", 0, 0, 0], ["In", "4c", 0.25, 0.25, 0.25], ["Cr", "16e", 0.6277, 0.6277, 0.6277], ["Se", "16e", 0.3897, 0.3897, 0.3897], ["Se", "16e", 0.8633, 0.8633, 0.8633]], "relaxed_in": "r²SCAN", "starting_structure": "a guess, made by putting other elements into another crystal's structure, and relaxing or resizing it with learned potentials", "slab": {"atoms": 28, "thickness_A": 12.5, "surface_cell": {"a": 7.65, "b": 7.65, "gamma": 120.0}}}, "ground_state": {"method": "r²SCAN", "program": "dft", "energy_above_hull_meV_per_atom": 12, "magnetic_order": "ferromagnetic"}, "notes_on_the_results": {"notes": ["Another cut of this face gives 0.61 J/m², as the mean of its two sides.", "The remaining notes are on the crystal's structure and ground state.", "The ground state's Fermi level lies about 0.8 eV above a gap of about 0.6 eV, with 1 electron between them for every 14 atoms."]}, "run_times": {"this_property": ["The learned potential PET-OMat, first guess at the structure, which DFT may not use (14 atoms): 7 s on 4 vCPUs (AMD EPYC).", "The learned potential PET-OMat, screening and relaxations of candidate slabs, 3 runs (at most 96 atoms): from 88 s (1 face) to 4.0 min (7 faces) on 16 vCPUs, summing to 7.6 min.", "r²SCAN relaxation in a fixed cell, 6 runs (spin-polarised, cell with vacuum): from 67 s (28 atoms, 25 k-points, 5 steps) to 7.9 min (84 atoms, 12 k-points, 7 steps) on 16 vCPUs, summing to 18 min.", "r²SCAN single point, 11 runs (spin-polarised): from 48 s (28 atoms, 64 k-points, cell with vacuum) to 4.8 min (28 atoms, 384 k-points) on 16 vCPUs (AMD EPYC), summing to 31 min.", "r²SCAN single point with band energies (56 atoms, 32 k-points, bands at 14 k-points, spin-polarised, cell with vacuum): 4.4 min on 16 vCPUs (AMD EPYC).", "Together these used 16 vCPU-hours.", "These runs were for 6 cuts of its faces together."]}}